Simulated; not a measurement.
{"film": "amorphous In–Ga–Zn oxide (In:Ga:Zn = 2:3:1)", "defect": "one added O", "series": "Added O atoms in amorphous In–Ga–Zn oxide (In:Ga:Zn = 2:3:1), from site to site", "method": "Plane-wave PAW DFT in our DFT code, at the one k-point (¼, ¼, ¼) and at the film's own fixed lattice. r²SCAN found the structures, with the middle of a smooth cutoff at 330 eV in the searches and then at 540 eV. HSE06, DD-PBE0 and HISS are single points at those structures, at 510 eV. DD-PBE0 has 1/ε∞ = 0.282 of exact exchange, by the film's calculated ε∞, and HISS is a double range-separated hybrid. An even number of electrons was relaxed without spin, and then tested for a lower magnetic state in r²SCAN, but in the hybrids only at a peroxide's saddles with a narrow gap. \"HSE06, relaxed\" is no single point, but has each structure converged again in HSE06. At each charge DFT relaxed starting structures about the site. Where a first round of those gave a form of the wanted sort, with an even number of electrons, a learned potential proposed more. The lowest form of that sort was taken, which needn't be the lowest in the cell. Where hops were searched, it then settled, step by step, into any lower minimum that it reaches with its charge kept, either over less than 0.2 eV or, if that minimum is no hop away, by a way no higher than its lowest hop. The film wasn't annealed about it. At −2 the added O is an oxide ion like the rest, and is taken to be the one that is left over when all O are matched to the perfect film's sites by the least movement. At 0 two O are bonded, as a peroxide. The first starts lay within about 3.5 Å of the chosen O, and were followed wherever they relaxed to. The charge −1, which has one hole within 4.2 Å of the added O, was searched from their forms. A single hole counts as trapped if two atoms have at least 0.45 of its spin in r²SCAN, by Hirshfeld's moments. r²SCAN tends to spread a hole, and to distort the film too little about it. It may find none where a hybrid would, and the hybrids' single points may bind one too weakly. That, or a missed form, would make the correlation energy U too low. So a hole was also relaxed in HSE06 directly, with the metals pushed back from one O near the defect, and the spin set there. It began from r²SCAN's lowest minimum, or from the form with no hole, and r²SCAN's starts may include its result. In \"HSE06, relaxed\", levels and comparisons between sites take the lower of the two forms, unless that hole went over 4.2 Å away. Where it's over 0.1 eV the lower, those comparisons leave out the other methods' values that involve this charge, as a film's means always do. They leave out those values in every method where HSE06's hole didn't stay at the defect, and r²SCAN's lies over 0.2 eV above one that spread or went elsewhere. A formation energy has the Fermi level at the same method's conduction edge, counts O from ½O₂ at rest, and has Kumagai and Oba's correction for a charge's images. A level (q/q′) is the Fermi level at which those charges' lowest forms tie. Unless they say otherwise, levels are counted from the same method's conduction edge in the perfect cell, with its atoms at rest, so a positive one is in the band. The valence edge is that cell's highest filled level, and a level under it means that the holes would rather be in the band. Two charges' forms may lie at different places, and what is calculated from both then includes the energy of that move. The edges are from a 2×2×2 mesh through Γ. Electrons that spread over more than a quarter of the atoms are the band's, and give no value. Atoms' charges and spins, lengths and harmonic wavenumbers are r²SCAN's, the last with all but the defect's own atoms held. A free energy adds the ideal gases, those atoms' modes and an O₂'s spin states, less the chosen O's three modes for each O of the film that those atoms include or replace, and no other change in the film's vibrations or edges. To see whether the glass itself had relaxed, each of r²SCAN's forms was undone and relaxed, which can miss a gain. A form one hop away wasn't, and may include one. It's the end of a hop that was recorded, and others may end lower. In, Ga and Zn count as bonded to O, F or N within 2.65, 2.35 and 2.5 Å, and to Cl within 0.35 more. Two anions are bonded within 2.1 Å, or 2.3 with Cl. A metal's count of O leaves out an added O₂. Its bond to O is broken or made if it passes that length by 0.15 Å on both sides. Coordinates are in Å from the middle of the defect's anions, or from the O that has most of a lone hole, as are a form's distances to the chosen site and to other forms. The film's change leaves out any atom that is added or taken out, with its bonds.", "film's_making": "The film is modelled by 8 cubic, periodic and stoichiometric cells of 174 atoms, with no surface and no hydrogen of their own. A learned potential cooled each from a melt, at 10 K/ps from 1,900 to 700 K, at no pressure. r²SCAN relaxed the cells to zero pressure, though a cube keeps a shear stress of about 1 GPa, and aged them: it put a vacancy (neutral, and +2) or a proton at each O, or a hydride beside each metal atom, relaxed, undid that and relaxed again, and kept any form that was over 0.04 eV lower with no O–O or metal–metal bond. A wider search can still find lower ones. A sputtered or ALD film isn't made so, and its structure may differ.", "known_errors": "At 30 sites of ten such defects in three compositions, r²SCAN's search was repeated with up to twice the starts and other random shakes. Of their 55 forms, 51 kept their energy within 0.05 eV. The other four differed by 0.3 to 0.5 eV (20 to 35% of r²SCAN's mean gap), two each way, so a search can miss a lower form. In cells four times as large, relaxed again in r²SCAN at the lower cutoff and with no new search, 55 formation energies moved by 0.13 eV, and 39 levels by 0.12 (root mean squares; both about 9% of that gap). Those of charged added O, of two holes and of two trapped electrons moved by up to 0.5. At the same structures, 16 r²SCAN levels differed in VASP by 0.04 eV, and 47 formation energies by 0.08 (root mean squares; 3 and 6% of that gap). From each method's conduction edge, 27 two-electron levels of added O, and of N, F or Cl in an O's place, lay on average 0.60 eV higher in r²SCAN than in the RPA with G₀W₀'s edge, and 0.42 higher in HSE06 (20 and 14% of G₀W₀'s gap). DD-PBE0's and HISS's differed from the RPA's by 2 and 4% of it (root mean squares).", "lab_check": "No energy or level of this defect in an amorphous film was compared with a measurement, so those and their trends with composition are unchecked. We found no sound measured energy of a peroxide of In, Ga or Zn. In crystals, the enthalpies of making Li₂O₂, SrO₂ and BaO₂ from their metals' oxides and O₂ were compared with measured ones, at 298 K and with r²SCAN's harmonic modes. HSE06's were too high by 0.29 eV for each added O (a root mean square; 49% of their size), which misses our bar of 0.2 eV, DD-PBE0's by 49%, HISS's by 41% and r²SCAN's by 27%. HSE06's changes between metals were off by 17% of the measured changes, within our bar of 50%. HSE06's gap of amorphous InGaZnO₄ is 21% under measured ones, and DD-PBE0's and HISS's are 8 to 9% over.", "cell": {"atoms": "In24 Ga36 Zn12 O102", "side_Å": 12.95, "film's_density_g/cm³": 5.81}, "site": "cell 5, site 122, an O that was chosen at random, apart from its cell's others, though its defect then led to a lower form of the cell", "cell's_gap_eV": {"r²SCAN": 1.48, "HSE06": 2.59, "DD-PBE0": 3.61, "HISS": 3.57, "HSE06, relaxed": 2.63}, "calculated_static_permittivity_in_the_correction": 12.9, "charges": [{"charge": "0", "starting_structures": "45", "it_is": "a peroxide ion", "bonds": ["O–O at 1.461 Å"], "its_anions": [{"atom": "O", "its_metals_(and_how_many_O_each_has)": "Ga at 1.90 Å (5 O), In at 2.16 Å (6 O)", "Bader_charge_e": -0.74}, {"atom": "O", "its_metals_(and_how_many_O_each_has)": "Ga at 1.94 Å (5 O), Zn at 2.18 Å (4 O)", "Bader_charge_e": -0.67}], "from_the_chosen_site_Å": 3.49, "film's_change": {"furthest_move": "Zn by 1.77 Å", "move_over_0.5_Å": "3 Zn and 1 O", "bonds_broken": "4 Zn–O", "bonds_made": "3 Zn–O"}, "atoms_within_3.5_Å_xyz": "O -0.43 0.40 0.44; O 0.43 -0.40 -0.44; Ga 1.75 0.66 -1.38; Ga -2.28 0.47 0.05; Zn -0.62 -1.04 -2.24; In -0.25 0.75 2.56; O 0.87 2.30 -1.19; O -2.35 -0.77 -1.41; O 2.26 -1.47 -1.47; O 0.33 -2.99 0.81; Ga -0.76 2.32 -2.02; Ga 1.91 -2.53 0.04; O -2.33 1.90 -1.14; O -0.45 0.80 -3.12; O -2.29 1.56 1.78; O 3.18 0.91 -0.18; O -0.99 -1.19 2.98; O 1.99 0.59 2.65", "its_own_atoms'_wavenumbers_cm⁻¹": [882, 570, 496, 396, 298, 216], "formation_energy_eV": {"r²SCAN": 0.7, "HSE06": 0.95, "DD-PBE0": 0.95, "HISS": 0.9, "HSE06, relaxed": 0.93}, "to_add_for_a_free_energy_eV": {"against": "0.2 bar of O₂"}}, {"charge": "−1", "starting_structures": "10, of which 7 spread the hole over many atoms", "its_anions": [{"atom": "O", "its_metals_(and_how_many_O_each_has)": "Ga at 1.86 Å (5 O), Ga at 1.94 Å (5 O), In at 2.20 Å (6 O)", "Bader_charge_e": -1.31}], "atoms_with_at_least_0.1_of_the_hole's_spin": [{"atom": "O", "its_metals_(and_how_many_O_each_has)": "Ga at 1.83 Å (5 O), Ga at 1.93 Å (5 O), Zn at 2.10 Å (5 O)", "Bader_charge_e": -1.08, "spin": 0.36, "is_the_defect's_own_atom": false}, {"atom": "O", "its_metals_(and_how_many_O_each_has)": "Ga at 1.95 Å (5 O), Ga at 1.99 Å (5 O), Zn at 2.09 Å (5 O), In at 2.30 Å (6 O)", "Bader_charge_e": -1.17, "spin": 0.27, "from_the_first_Å": 2.42, "is_the_defect's_own_atom": false}], "from_the_chosen_site_Å": 4.03, "film's_change": {"furthest_move": "O by 1.15 Å", "move_over_0.5_Å": "6 O, 1 Ga and 3 In", "bonds_broken": "2 In–O, 6 Ga–O and 1 Zn–O", "bonds_made": "4 In–O and 1 Ga–O"}, "atoms_within_3.5_Å_xyz": "O 0.00 0.00 0.00; Ga 1.47 -0.34 1.09; Ga -1.74 -0.72 0.46; In 1.20 0.74 -1.68; Ga -0.55 1.62 1.89; O -1.27 -0.06 2.27; O 1.30 1.52 1.73; O -2.44 0.36 -0.95; O 2.64 -0.16 -0.32; O -1.26 -2.52 -0.02; O -0.87 2.69 0.40; Ga -1.69 2.00 -1.14; O 1.59 -2.58 0.58; O -0.54 1.71 -2.57; O 1.15 -1.27 -2.65; O 1.86 -1.07 2.72", "formation_energy_eV": {"r²SCAN": -0.47, "HSE06": 0.03, "DD-PBE0": -0.36, "HISS": -0.3, "HSE06, relaxed": -0.14}, "of_which_the_images'_correction_in_r²SCAN_eV": 0.08, "the_hole_as_it_relaxed_in_HSE06_directly,_with_that_method's_lengths_and_spins": {"its_anions": [{"atom": "O", "its_metals_(and_how_many_O_each_has)": "Ga at 1.86 Å (5 O), Ga at 1.95 Å (5 O), In at 2.17 Å (5 O)"}], "atoms_with_at_least_0.1_of_the_hole's_spin": [{"atom": "O", "its_metals_(and_how_many_O_each_has)": "Ga at 1.87 Å (5 O), Ga at 1.99 Å (5 O), Zn at 2.17 Å (5 O)", "spin": 0.63, "is_the_defect's_own_atom": false}, {"atom": "O", "its_metals_(and_how_many_O_each_has)": "Ga at 1.93 Å (5 O), Ga at 1.97 Å (5 O), Zn at 2.27 Å (5 O), In at 2.30 Å (6 O)", "spin": 0.26, "from_the_first_Å": 2.27, "is_the_defect's_own_atom": false}], "from_the_chosen_site_Å": 4.03, "from_the_other_charges'_forms_Å": {"0": 3.9, "−2": 0.2}, "film's_change": {"furthest_move": "O by 1.13 Å", "move_over_0.5_Å": "5 O, 1 Ga and 3 In", "bonds_broken": "3 In–O, 6 Ga–O and 1 Zn–O", "bonds_made": "4 In–O and 1 Ga–O"}, "formation_energy_eV": {"HSE06, relaxed": -0.14}}}, {"charge": "−2", "starting_structures": "39", "it_is": "an oxide ion", "its_anions": [{"atom": "O", "its_metals_(and_how_many_O_each_has)": "Ga at 1.86 Å (4 O), Ga at 1.97 Å (5 O), Ga at 2.26 Å (5 O), In at 2.34 Å (6 O)", "Bader_charge_e": -1.32}], "from_the_chosen_site_Å": 3.86, "film's_change": {"furthest_move": "O by 1.23 Å", "move_over_0.5_Å": "8 O, 3 In and 1 Ga", "bonds_broken": "2 In–O, 7 Ga–O and 1 Zn–O", "bonds_made": "5 In–O and 1 Ga–O"}, "atoms_within_3.5_Å_xyz": "O 0.00 0.00 0.00; Ga 1.45 -0.79 0.85; Ga -1.76 -0.82 0.32; Ga -0.54 1.46 1.64; In 1.29 0.79 -1.78; O -1.36 -0.14 2.15; O 2.63 -0.26 -0.46; O -2.43 0.23 -1.14; O 1.24 1.92 1.49; O -0.97 2.56 0.20; O -1.24 -2.59 -0.19; Ga -1.73 1.89 -1.35; O 1.54 -2.68 0.37; O -0.52 1.60 -2.73; O 1.68 -1.00 2.60; O 1.19 -1.26 -2.76", "its_own_atoms'_wavenumbers_cm⁻¹": [616, 442, 337], "formation_energy_eV": {"r²SCAN": -1.76, "HSE06": -1.8, "DD-PBE0": -2.67, "HISS": -2.68, "HSE06, relaxed": -1.87}, "of_which_the_images'_correction_in_r²SCAN_eV": 0.33, "to_add_for_a_free_energy_eV": {"against": "0.2 bar of O₂"}}], "between_the_charges'_forms_in_r²SCAN_Å": {"0 and −1": 3.9, "0 and −2": 3.9, "−1 and −2": 0.2}, "levels_from_the_conduction_edge_eV": {"(0/−2)": {"r²SCAN": -1.23, "HSE06": -1.38, "DD-PBE0": -1.81, "HISS": -1.79, "HSE06, relaxed": -1.4}, "(0/−1)": {"r²SCAN": -1.17, "HSE06": -0.92, "DD-PBE0": -1.3, "HISS": -1.21, "HSE06, relaxed": -1.07}, "(−1/−2)": {"r²SCAN": -1.29, "HSE06": -1.84, "DD-PBE0": -2.31, "HISS": -2.38, "HSE06, relaxed": -1.73}}, "those_levels_over_the_valence_edge_eV": {"(0/−2)": {"r²SCAN": 0.26, "HSE06": 1.22, "DD-PBE0": 1.8, "HISS": 1.77, "HSE06, relaxed": 1.24}, "(0/−1)": {"r²SCAN": 0.32, "HSE06": 1.67, "DD-PBE0": 2.31, "HISS": 2.36, "HSE06, relaxed": 1.57}, "(−1/−2)": {"r²SCAN": 0.2, "HSE06": 0.76, "DD-PBE0": 1.3, "HISS": 1.19, "HSE06, relaxed": 0.91}}, "correlation_energy_U,_the_second_electron's_level_less_the_first's_eV": {"r²SCAN": -0.12, "HSE06": -0.92, "DD-PBE0": -1.01, "HISS": -1.17, "HSE06, relaxed": -0.66}, "stablest_of_these_charges_at_the_conduction_edge,_before_any_hop": {"r²SCAN": "−2", "HSE06": "−2", "DD-PBE0": "−2", "HISS": "−2", "HSE06, relaxed": "−2"}, "those_methods_agree_on_it": true, "notes": ["Adding this defect and undoing it lowered the cell by 0.42 eV in r²SCAN, so the search began again from the lower cell, in which the chosen O may have moved, and all values are counted from that.", "At charge 0, this is the form into which it settled while its hops were searched, 0.22 eV under the first search's lowest in r²SCAN.", "At charge −1, the film doesn't go back once the defect is undone, but in r²SCAN stays 0.13 eV over where it began.", "At charge −2, the film doesn't go back once the defect is undone, but in r²SCAN stays 0.16 eV over where it began."], "note_on_the_runs": "A run of rough relaxations has up to four, with the time of all and the steps of the longest.", "run_times": ["rough r²SCAN relaxations of a search, in our DFT code, 96 runs (174 to 175 atoms): 76 to 3,747 s each on 4 vCPUs (AMD EPYC, AMD EPYC 9755, Intel Xeon).", "relaxations with a learned potential, and not DFT, 6 runs (175 atoms): 6 to 9 s each on one shared H100.", "r²SCAN relaxation and single point, in our DFT code, 13 runs (174 to 175 atoms): 221 to 868 s each on 8 vCPUs (AMD EPYC, AMD EPYC 9755, Intel Xeon).", "single points in HSE06, DD-PBE0, HISS, with the search for lower states, in our DFT code, 7 runs (174 to 175 atoms): 42 to 127 s each on one H100.", "HSE06 relaxation and single point, in our DFT code, 8 runs (174 to 175 atoms): 23 to 57 s each on one H100.", "r²SCAN force constants by finite differences, in our DFT code, 4 runs (174 to 175 atoms): 456 to 501 s each on 8 vCPUs (AMD EPYC 9755, Intel Xeon).", "the molecule O₂ in each method, in our DFT code (2 atoms): 42 s on one H200.", "single points in r²SCAN, HSE06, DD-PBE0, HISS, with the search for lower states, in our DFT code (174 atoms): 130 s on one H100.", "single points in HSE06, with the search for lower states, in our DFT code (174 atoms): 39 s on one H100."]}